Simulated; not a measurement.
{"formula": "Ag4RhF7", "space_group": "F-43m", "property": "effective masses", "method": {"name": "r²SCAN without spin–orbit coupling or phonons, as the bare bands' conductivity masses, averaged over each edge's carriers at 300 K", "program": "The DFT code and BoltzTraP2 26.3.1"}, "notes": ["The distance to the next band is the least at one k-point, among the states within 0.1 eV of the edge.", "Spin–orbit coupling splits a degenerate valence top, and in our tests on nine cubic crystals made the holes' density-of-states mass 1.8 times lighter.", "The remaining notes are on the crystal's structure and ground state.", "r²SCAN puts Cu's and Ag's filled d levels too high, so such a compound's gap is typically 1 to 2 eV too narrow, and can close."], "caution": "Some of these results are doubtful; see the notes after them.", "structure": {"cell": {"a": 9.595}, "sites": [["Ag", "16e", 0.3894, 0.3894, 0.3894], ["Rh", "4a", 0, 0, 0], ["F", "4c", 0.25, 0.25, 0.25], ["F", "24f", 0.2072, 0, 0]], "relaxed_in": "r²SCAN", "starting_structure": "a calculated one, made by putting other elements into a structure from the Materials Project or the Crystallography Open Database and relaxing it with the learned potential PET-OMat"}, "values": {"electron_mass_mₑ": 0.68, "electron_density_of_states_mass_mₑ": 1.4, "effective_density_of_conduction_states_at_300_K_per_cm3": 4e+19, "conduction_bottom_at": "X", "distance_to_the_next_conduction_band_eV": 1.98, "hole_mass_mₑ": 17, "hole_density_of_states_mass_mₑ": 30, "effective_density_of_valence_states_at_300_K_per_cm3": 4.2e+21, "valence_top_at": "X", "distance_to_the_next_valence_band_eV": 0.0}, "ground_state": {"method": "r²SCAN", "program": "dft", "energy_above_hull_meV_per_atom": 108, "magnetic_order": "none"}, "notes_on_the_results": {"notes": ["Two bands meet at the valence top.", "The gap of these bands, 0.70 eV, is well under HSE06's with spin–orbit coupling, 2.23, but HSE06 can overstate the gaps of such compounds, so either may be the nearer."], "on_the_method": {"known_error": "We have no test on bands as narrow as its holes', whose masses depend strongly on the functional, and whose real carriers often hop as small polarons."}}, "run_times": {"this_property": ["r²SCAN single point with band energies, 3 runs (12 atoms, 5×5×5 k-mesh): from 11 s (bands at 16 k-points) to 18 s (bands at 60 k-points) on 4 vCPUs (AMD EPYC), summing to 41 s.", "r²SCAN single point with band energies, 3 runs (12 atoms, 5×5×5 k-mesh): from 11 s (bands at 84 k-points) to 25 s (bands at 320 k-points) on 16 vCPUs (AMD EPYC), summing to 55 s.", "BoltzTraP2, band interpolation and Boltzmann transport (12 atoms, 4 bands, 132 irreducible k-points): 6 s on 4 vCPUs (Intel Xeon).", "Together these used 18 vCPU-minutes."]}}